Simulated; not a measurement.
{"formula": "NaBaP3O9", "space_group": "P2_12_12_1", "property": "relaxed structure and ground state", "method": {"name": "vdW-DF3-opt2", "program": "VASP 6.6.1", "in_general": "The crystal is relaxed with density functional theory in VASP, a plane-wave PAW code, using vdW-DF3-opt2, a nonlocal van der Waals functional, with spin. DFT starts from a learned potential's guess (PET-MAD or PET-OMat) where that lies near the starting structure, and from the starting structure too where the guess goes far. A few collinear magnetic orders are tried wherever a moment survives, and the relaxation keeps the starting symmetry unless such an order lowers it. All this is at 0 K, for perfectly ordered crystals, without zero-point energy, spin–orbit coupling or a Hubbard U. VASP gives the energies, forces and stresses, and our own optimiser moves the atoms and the cell, with the stress corrected for the finite cutoff."}, "structure": {"cell": {"a": 5.734, "b": 11.06, "c": 12.283}, "sites": [["Na", "4a", 0.1038, 0.0237, 0.3648], ["Ba", "4a", 0.0975, 0.3911, 0.4167], ["P", "4a", 0.0934, 0.3003, 0.6857], ["P", "4a", 0.1022, 0.6524, 0.6414], ["P", "4a", 0.1162, 0.9142, 0.6284], ["O", "4a", 0.0099, 0.0602, 0.9302], ["O", "4a", 0.0256, 1.005, 0.5483], ["O", "4a", 0.0897, 0.1804, 0.7611], ["O", "4a", 0.0855, 0.4055, 0.7771], ["O", "4a", 0.1007, 0.7806, 0.5759], ["O", "4a", 0.1221, 0.804, 0.8848], ["O", "4a", 0.1526, 0.0637, 0.1812], ["O", "4a", 0.1652, 0.3706, 0.1928], ["O", "4a", 0.1785, 0.6922, 0.1264]], "relaxed_in": "vdW-DF3-opt2", "starting_structure": "a measured one from the Crystallography Open Database", "before_relaxation": {"space_group": "P2_12_12_1", "cell": {"a": 5.785, "b": 11.055, "c": 12.278}, "sites": [["Na", "4a", 0.1016, 0.0236, 0.3643], ["Ba", "4a", 0.0985, 0.392, 0.4193], ["P", "4a", 0.0905, 0.2992, 0.6863], ["P", "4a", 0.1043, 0.6526, 0.6424], ["P", "4a", 0.1152, 0.9134, 0.629], ["O", "4a", 0.0069, 0.0623, 0.9303], ["O", "4a", 0.0216, 0.9992, 0.5478], ["O", "4a", 0.0799, 0.1804, 0.7622], ["O", "4a", 0.085, 0.4043, 0.7769], ["O", "4a", 0.1114, 0.7794, 0.5791], ["O", "4a", 0.1168, 0.8027, 0.8846], ["O", "4a", 0.1548, 0.0595, 0.1807], ["O", "4a", 0.1622, 0.3703, 0.1937], ["O", "4a", 0.18, 0.6929, 0.1306]]}}, "values": {"volume_Å3_per_atom": 13.91, "density_g_per_cm3": 3.39, "formation_energy_eV_per_atom": -2.546, "band_gap_eV": 5.44, "least_direct_gap_eV": 5.44, "magnetic_order": "none"}, "measured": ["Measured at an unlisted temperature: a = 5.785 Å, b = 11.055 Å and c = 12.278 Å (Martin and Mitschler, Acta Crystallographica B 28, 2348, 1972; COD 2107409). The relaxed volume is 0.8% smaller. In the measured cell, the relaxed fractional coordinates put every atom within 0.08 Å of its measured place."], "notes_on_the_results": {"notes": ["Relaxed NaBaP₃O₉: space group P2_12_12_1, 56 atoms in the primitive cell, 13.91 Å³ per atom, 3.39 g/cm³", "Neighbours: Na has 6 O at 2.31 to 2.53 Å [NaO₆ octahedron, angles 72 to 113°; 1 more O at 3.13 Å]. Ba has 8 O at 2.67 to 3.02 Å [1 more O at 3.36 Å]. P1, P2 and P3 have 4 O at 1.49 to 1.66 Å. O1, O2, O7 and O8 have 1 P at 1.49 to 1.50 Å, 1 Na at 2.31 to 2.53 Å and 1 Ba at 2.67 to 2.79 Å. O3, O4 and O5 have 2 P at 1.61 to 1.66 Å (124 to 127° apart). O6 and O9 have 1 P at 1.50 to 1.51 Å, 1 Na at 2.47 to 2.48 Å and 2 Ba at 2.72 to 3.02 Å. The shortest Na–Ba distance is 3.93 Å.", "Formation energy: −2.546 eV per atom, from bcc Na (space group Im-3m), bcc Ba (space group Im-3m), black P (space group Cmce; measured enthalpies usually start from red P or else from white P, which lies higher) and O₂ molecules.", "Magnetism: no moments survive from a start with parallel spins.", "Band gap (vdW-DF3-opt2): 5.44 eV, direct, at Γ."]}, "run_times": {"this_calculation": ["The learned potential PET-MAD, first guess at the structure, which DFT may not use (56 atoms): 19 s on 4 vCPUs (AMD EPYC).", "VASP, vdW-DF3-opt2 single point, 2 runs (56 atoms): 6.8 min (36 k-points) and 8.3 min (8 k-points, spin-polarised, light settings) on 32 vCPUs.", "The learned potential PET-OMat, finite-difference Hessian to precondition DFT's relaxation (56 atoms): 19 s on 4 vCPUs (AMD EPYC).", "VASP, vdW-DF3-opt2 relaxation (56 atoms, 8 k-points, 3 steps): 11 min on 32 vCPUs (Intel Xeon).", "VASP, vdW-DF3-opt2 single point with band energies (56 atoms, 12 k-points, bands at 77 k-points): 24 min on 32 vCPUs (Intel Xeon).", "Together these used 27 vCPU-hours."]}}